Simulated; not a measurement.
{"material": "amorphous Al₀.₅Si₀.₅O₁.₂₇N₀.₃₂ on InAlAs₂", "family": "amorphous insulators on silicon, germanium and other cubic channels", "design": {"channel": "InAlAs2", "host": "Al", "guest": "Si", "share": 0.5, "nitrogen": 0.2}, "what": "one cell of amorphous Al₀.₅Si₀.₅O₁.₂₇N₀.₃₂", "formula": "Al24N16O60Si24", "method": "Quenched from the melt with the learned potential PET-MAD, which also gave the vibrations, and relaxed with its cell in r²SCAN (our DFT code). The gap with vibrations is from one snapshot, so its difference from the gap at rest is noisy. A gap is at Γ. It passes over one filled level for every 20 anions, and up to as many empty ones that are spread over fewer than ten atoms. The optical permittivity is from r²SCAN in VASP.", "check_against_measurements": {"summary": "This method failed its check, against internal photoemission from one group on 12 channels and photoemission from seven groups on silicon. Between channels, a change in the insulator's conduction edge over the channel's valence edge was 0.68 eV off (root mean square), where 0.5 was allowed and predicting no change gives 0.70. A change of insulator was 0.69 eV off for electrons, against 0.64, and 0.87 for holes, against 0.92. Without silica, both were about twice as far off as predicting no change. Against internal photoemission, the conduction edges of insulators other than silica lay 0.5 eV too low on silicon, on average, and 0.5 eV too high on germanium. Barriers for holes were 0.7 eV too high on average, and Al₂O₃'s and HfO₂'s on silicon 0.9 to 2.3 eV too high. Nine of the alloy channels weren't compared, SiGe among them. The channel's gap, which the barrier for electrons subtracts, is unchecked, as are the density, the permittivity and the bonds.", "properties": {}}, "caveats": ["By our own rule, a cell is partly crystallised if its cations' strongest Bragg peak is over half a perfect crystal's. Glassy ones have 0.15 to 0.4 of it, and some lie between.", "The hybrid's gaps of these glasses can miss those of real films by about 2 eV either way. Silica's is 9.9 eV against a measured 8.9 (Afanas'ev and Stesmans, 2000)."], "quench_ps": 13.8, "partly_crystallised": false, "density_g_cm3": 2.526, "optical_permittivity_zz": 2.595, "gap_ev": {"r2scan": 4.261, "hse06": 5.235, "dielectric_dependent_pbe0": 7.228, "dielectric_dependent_pbe0_with_vibrations": 7.142}, "cations": {"Al": {"anions_around": 4.125, "median_bond_angstrom": 1.825}, "Si": {"anions_around": 4.0, "median_bond_angstrom": 1.648}}, "largest_force_left_ev_angstrom": 0.04, "structure_from_learned_potential": {"lattice_angstrom": [[11.797, 0.0, 0.0], [0.0, 11.797, 0.0], [0.0, 0.0, 11.797]], "sites_fractional": [["Al", 0.8577, 0.5704, 0.3468], ["O", 0.6814, 0.1862, 0.2607], ["O", 0.2415, 0.9167, 0.4807], ["O", 0.9276, 0.9941, 0.9546], ["Si", 0.6374, 0.3598, 0.5953], ["Al", 0.3435, 0.364, 0.7494], ["O", 0.0626, 0.1097, 0.6069], ["Si", 0.7707, 0.4803, 0.0049], ["Si", 0.9824, 0.3311, 0.0889], ["Si", 0.2229, 0.7967, 0.1914], ["Si", 0.4341, 0.1412, 0.0712], ["O", 0.6171, 0.7043, 0.4723], ["O", 0.0767, 0.4915, 0.5583], ["O", 0.6576, 0.437, 0.0653], ["O", 0.3211, 0.397, 0.2779], ["Al", 0.8028, 0.1567, 0.6967], ["Si", 0.8671, 0.9568, 0.0696], ["O", 0.147, 0.7542, 0.0881], ["Al", 0.4433, 0.9313, 0.2227], ["Si", 0.4597, 0.7104, 0.1176], ["N", 0.1261, 0.7117, 0.4849], ["Si", 0.1439, 0.4455, 0.9254], ["O", 0.4082, 0.5061, 0.8031], ["N", 0.363, 0.8131, 0.1647], ["O", 0.5332, 0.0859, 0.7623], ["O", 0.1024, 0.3738, 0.0377], ["O", 0.7121, 0.2607, 0.6548], ["Si", 0.1663, 0.6978, 0.9629], ["O", 0.2376, 0.3719, 0.8552], ["O", 0.0295, 0.4731, 0.8564], ["O", 0.2715, 0.5784, 0.543], ["O", 0.4372, 0.5181, 0.4102], ["O", 0.7026, 0.4799, 0.6299], ["Si", 0.7597, 0.5785, 0.7711], ["O", 0.9443, 0.9774, 0.1784], ["O", 0.0894, 0.3111, 0.6748], ["O", 0.85, 0.6747, 0.835], ["N", 0.5894, 0.7837, 0.1202], ["O", 0.9827, 0.3316, 0.2248], ["Al", 0.4016, 0.2651, 0.5435], ["Si", 0.4052, 0.0867, 0.7073], ["N", 0.4076, 0.1113, 0.5678], ["N", 0.5537, 0.2237, 0.0502], ["Si", 0.4865, 0.0874, 0.4492], ["Al", 0.9797, 0.0108, 0.5362], ["Al", 0.7128, 0.9692, 0.5427], ["O", 0.4508, 0.7681, 0.7804], ["Al", 0.0632, 0.6874, 0.3437], ["Al", 0.9892, 0.5996, 0.7936], ["Si", 0.0581, 0.1866, 0.7145], ["O", 0.0013, 0.0029, 0.3906], ["O", 0.7915, 0.6151, 0.049], ["O", 0.4716, 0.8592, 0.5648], ["N", 0.3938, 0.7504, 0.4126], ["O", 0.0381, 0.8895, 0.5958], ["Al", 0.6123, 0.2845, 0.3424], ["O", 0.6157, 0.9111, 0.8908], ["O", 0.4674, 0.6203, 0.6036], ["Si", 0.0207, 0.9247, 0.2826], ["Al", 0.9734, 0.1288, 0.9144], ["O", 0.8794, 0.5487, 0.6922], ["N", 0.7599, 0.6746, 0.2885], ["O", 0.4413, 0.6552, 0.9945], ["O", 0.3504, 0.2083, 0.7649], ["Al", 0.3689, 0.5309, 0.9525], ["Al", 0.004, 0.3959, 0.3531], ["O", 0.9784, 0.7949, 0.2987], ["Al", 0.2664, 0.1137, 0.8586], ["Al", 0.5973, 0.8019, 0.7773], ["N", 0.2859, 0.3659, 0.5865], ["O", 0.0035, 0.5547, 0.3137], ["O", 0.7645, 0.8621, 0.4561], ["O", 0.6602, 0.9155, 0.6882], ["Si", 0.4337, 0.4868, 0.2788], ["O", 0.6174, 0.063, 0.4819], ["Si", 0.4013, 0.2829, 0.2731], ["O", 0.2472, 0.7939, 0.6538], ["Al", 0.2716, 0.6676, 0.4196], ["Al", 0.7281, 0.7182, 0.1475], ["N", 0.5223, 0.3723, 0.2342], ["Si", 0.5424, 0.3641, 0.083], ["Si", 0.4911, 0.7267, 0.5153], ["O", 0.7332, 0.0074, 0.0814], ["O", 0.6607, 0.3527, 0.4593], ["Al", 0.6437, 0.1255, 0.1365], ["O", 0.9534, 0.2099, 0.0317], ["Al", 0.3991, 0.4867, 0.5521], ["Al", 0.8313, 0.5083, 0.558], ["O", 0.754, 0.4794, 0.8695], ["Al", 0.6061, 0.9173, 0.0435], ["N", 0.3207, 0.9948, 0.7745], ["Al", 0.4897, 0.6207, 0.7526], ["O", 0.3321, 0.1211, 0.9869], ["O", 0.8724, 0.439, 0.4276], ["O", 0.8351, 0.0504, 0.5879], ["O", 0.8335, 0.8178, 0.062], ["Si", 0.64, 0.0114, 0.7916], ["O", 0.2045, 0.6867, 0.2832], ["O", 0.4506, 0.5995, 0.205], ["Si", 0.1426, 0.3667, 0.5593], ["O", 0.2342, 0.7881, 0.8902], ["O", 0.0286, 0.6898, 0.929], ["O", 0.9304, 0.1859, 0.7743], ["N", 0.6407, 0.6571, 0.7671], ["Si", 0.1411, 0.6093, 0.5888], ["O", 0.8307, 0.6416, 0.4835], ["O", 0.748, 0.0843, 0.8142], ["N", 0.4333, 0.9807, 0.3664], ["Al", 0.3125, 0.8405, 0.778], ["O", 0.4331, 0.4192, 0.0259], ["O", 0.1156, 0.1403, 0.8387], ["Al", 0.8885, 0.7093, 0.972], ["O", 0.157, 0.9077, 0.2442], ["O", 0.8793, 0.4164, 0.0503], ["O", 0.0996, 0.3219, 0.4377], ["N", 0.463, 0.2264, 0.3929], ["Si", 0.1576, 0.8383, 0.5622], ["O", 0.0998, 0.6461, 0.7102], ["Si", 0.7402, 0.7332, 0.4214], ["Si", 0.3747, 0.8866, 0.46], ["N", 0.5127, 0.0215, 0.1162], ["O", 0.3657, 0.1868, 0.1854], ["N", 0.2181, 0.5643, 0.9652], ["N", 0.4942, 0.3689, 0.6199]]}, "structure_after_r2scan": {"lattice_angstrom": [[11.74, 0.399, 0.169], [0.399, 11.828, 0.087], [0.169, 0.087, 11.877]], "sites_fractional": [["Al", 0.8692, 0.5721, 0.3522], ["O", 0.6745, 0.1702, 0.2536], ["O", 0.2339, 0.9214, 0.4774], ["O", 0.9298, 0.9966, 0.961], ["Si", 0.6428, 0.3529, 0.5828], ["Al", 0.3493, 0.3645, 0.7472], ["O", 0.0463, 0.1147, 0.6046], ["Si", 0.7747, 0.4763, 0.017], ["Si", 0.9991, 0.3285, 0.0941], ["Si", 0.2213, 0.7966, 0.1912], ["Si", 0.4282, 0.1476, 0.0687], ["O", 0.6233, 0.712, 0.4772], ["O", 0.0793, 0.4987, 0.5655], ["O", 0.6619, 0.4281, 0.0732], ["O", 0.3115, 0.4047, 0.2684], ["Al", 0.8013, 0.1488, 0.7024], ["Si", 0.8637, 0.9522, 0.0705], ["O", 0.1491, 0.7539, 0.0899], ["Al", 0.4369, 0.9316, 0.2191], ["Si", 0.4597, 0.7124, 0.1146], ["N", 0.1329, 0.7134, 0.4841], ["Si", 0.1511, 0.4509, 0.9282], ["O", 0.4157, 0.5059, 0.8003], ["N", 0.3602, 0.8175, 0.1627], ["O", 0.5367, 0.0831, 0.7516], ["O", 0.1135, 0.3799, 0.0415], ["O", 0.7117, 0.2565, 0.6572], ["Si", 0.1655, 0.703, 0.9627], ["O", 0.2436, 0.374, 0.854], ["O", 0.0334, 0.4803, 0.8632], ["O", 0.2762, 0.586, 0.5645], ["O", 0.4006, 0.5272, 0.4026], ["O", 0.702, 0.4705, 0.6048], ["Si", 0.765, 0.5839, 0.7892], ["O", 0.929, 0.9747, 0.1824], ["O", 0.0838, 0.3102, 0.6755], ["O", 0.8485, 0.6768, 0.8457], ["N", 0.5874, 0.7814, 0.1187], ["O", 0.0014, 0.3291, 0.2293], ["Al", 0.4026, 0.265, 0.5428], ["Si", 0.4068, 0.0842, 0.7035], ["N", 0.4028, 0.1112, 0.5652], ["N", 0.5489, 0.2237, 0.0491], ["Si", 0.4795, 0.0831, 0.4442], ["Al", 0.973, 0.0155, 0.5334], ["Al", 0.7126, 0.9693, 0.541], ["O", 0.4474, 0.7646, 0.7721], ["Al", 0.0716, 0.6865, 0.3465], ["Al", 0.9888, 0.6038, 0.7957], ["Si", 0.0504, 0.1869, 0.7138], ["O", 0.9902, 0.0074, 0.3883], ["O", 0.7924, 0.6109, 0.0573], ["O", 0.4633, 0.8624, 0.5625], ["N", 0.3954, 0.7525, 0.4135], ["O", 0.0319, 0.8922, 0.5924], ["Al", 0.6074, 0.27, 0.3384], ["O", 0.6098, 0.904, 0.8861], ["O", 0.4765, 0.6162, 0.5951], ["Si", 0.0115, 0.9251, 0.2841], ["Al", 0.9796, 0.1271, 0.9193], ["O", 0.8736, 0.5466, 0.6997], ["N", 0.7665, 0.6767, 0.2936], ["O", 0.441, 0.6601, 0.993], ["O", 0.3532, 0.2085, 0.7617], ["Al", 0.3751, 0.5386, 0.9484], ["Al", 0.0175, 0.3952, 0.3546], ["O", 0.9796, 0.7951, 0.3046], ["Al", 0.2686, 0.1207, 0.8571], ["Al", 0.5914, 0.7982, 0.7736], ["N", 0.287, 0.3691, 0.5923], ["O", 0.0172, 0.5543, 0.3187], ["O", 0.7692, 0.864, 0.4532], ["O", 0.6613, 0.9064, 0.6841], ["Si", 0.422, 0.4884, 0.2714], ["O", 0.612, 0.0577, 0.4741], ["Si", 0.394, 0.2864, 0.2709], ["O", 0.2421, 0.8027, 0.6554], ["Al", 0.2868, 0.6564, 0.4207], ["Al", 0.7281, 0.7177, 0.1548], ["N", 0.516, 0.3698, 0.2349], ["Si", 0.5438, 0.3629, 0.0844], ["Si", 0.4926, 0.7301, 0.5147], ["O", 0.7257, 0.0001, 0.0733], ["O", 0.6645, 0.3291, 0.4492], ["Al", 0.6347, 0.1167, 0.1319], ["O", 0.9801, 0.2092, 0.0352], ["Al", 0.3985, 0.4873, 0.5539], ["Al", 0.8345, 0.5095, 0.562], ["O", 0.7599, 0.4813, 0.8825], ["Al", 0.6015, 0.9136, 0.0382], ["N", 0.3259, 0.9971, 0.7772], ["Al", 0.494, 0.6166, 0.7434], ["O", 0.3281, 0.1332, 0.9853], ["O", 0.8835, 0.4402, 0.4308], ["O", 0.8278, 0.0475, 0.5891], ["O", 0.8349, 0.8139, 0.0678], ["Si", 0.6414, 0.0017, 0.7869], ["O", 0.2139, 0.6861, 0.2841], ["O", 0.4518, 0.5999, 0.202], ["Si", 0.1451, 0.3701, 0.5663], ["O", 0.2295, 0.793, 0.8886], ["O", 0.0285, 0.6961, 0.9315], ["O", 0.9237, 0.1838, 0.7818], ["N", 0.641, 0.6524, 0.7661], ["Si", 0.1401, 0.6147, 0.5919], ["O", 0.8397, 0.6436, 0.4874], ["O", 0.7473, 0.0683, 0.814], ["N", 0.4278, 0.9814, 0.3622], ["Al", 0.3079, 0.845, 0.7754], ["O", 0.4378, 0.428, 0.0271], ["O", 0.1157, 0.1394, 0.8332], ["Al", 0.8897, 0.703, 0.9815], ["O", 0.1486, 0.9089, 0.2416], ["O", 0.8859, 0.4103, 0.0611], ["O", 0.1139, 0.3265, 0.444], ["N", 0.4548, 0.225, 0.3892], ["Si", 0.1557, 0.8402, 0.559], ["O", 0.0886, 0.6584, 0.7083], ["Si", 0.7466, 0.7368, 0.4241], ["Si", 0.3692, 0.8889, 0.4561], ["N", 0.5049, 0.0213, 0.1115], ["O", 0.3593, 0.1948, 0.1841], ["N", 0.2213, 0.5679, 0.961], ["N", 0.4964, 0.3661, 0.6093]]}, "run_times": ["r²SCAN and HSE06 on the channel's crystal in our DFT code (8 atoms): 322 s on 16 vCPUs (Intel Xeon).", "melt, quench and vibrations of the glass with PET-MAD, 6 runs (124 atoms): 2,225 to 3,241 s each on 4 vCPUs (AMD EPYC).", "r²SCAN relaxation of the glass in our DFT code, 6 runs (124 atoms): 115 to 308 s each on 16 vCPUs (AMD EPYC, Intel Xeon).", "levels of the glass in our DFT code, once with HSE06 and twice with dielectric-dependent PBE0, 6 runs (124 atoms): 202 to 381 s each on 16 vCPUs (AMD EPYC, Intel Xeon).", "melt and quench of the insulator on the channel with PET-MAD, 10 runs (270 atoms): 601 to 1,486 s each on 16 vCPUs (AMD EPYC, Intel Xeon).", "r²SCAN relaxation of the stack in our DFT code, 10 runs (270 atoms): 194 to 520 s each on 16 vCPUs (AMD EPYC, Intel Xeon)."]}